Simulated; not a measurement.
{"formula": "MgCo6Ge6", "space_group": "P6/mmm", "property": "a calculation that gave no result", "of": {"calculation": "a search for hops in a learned potential", "settings": {"ion": "Co", "by": "interstitial"}}, "method": {"name": "a search for hops in a learned potential, for the crystal as relaxed in r²SCAN", "program": "UPET 0.3.1, and the DFT code"}, "notes": ["The remaining notes are on the crystal's structure and ground state.", "r²SCAN puts the magnetic metals Cr, Fe and Co too low in energy beside many of their compounds, so one that has been made can seem unstable, most of all where that element is among its competing phases."], "structure": {"cell": {"a": 5.017, "c": 7.622}, "sites": [["Mg", "1a", 0, 0, 0], ["Co", "6i", 0.5, 0, 0.2502], ["Ge", "2c", "1/3", "2/3", 0], ["Ge", "2d", "1/3", "2/3", 0.5], ["Ge", "2e", 0, 0, 0.3373]], "relaxed_in": "r²SCAN", "starting_structure": "a measured one from the Crystallography Open Database"}, "ground_state": {"method": "r²SCAN", "program": "dft", "energy_above_hull_meV_per_atom": 50, "magnetic_order": "none"}, "notes_on_the_results": {"notes": ["No barrier is given for interstitial Co, since the search in the learned potential failed to reach the saddle of a hop that may decide the barrier, and a second search, in PET-OMat, gave no sound path either. So DFT had no sound path to calculate. The search ran in the learned potential PET-MAD, in a supercell of 78 atoms that repeats every 8.7 Å, with the crystal's lattice held. The interstitial and its saddles were then relaxed again in a cell of 312 atoms (17.4 Å), whose energies are given. In PET-MAD the perfect supercell is slightly unstable: relaxed from small random shifts, its atoms end up to 0.15 Å from their sites, and its energy falls by 3.5 meV per atom, or 0.27 eV in all. The hops are those of the distorted supercell, with one of each kind standing for the rest. The interstitial can rest in several forms. Form A is at (0.00, 0.24, 0.50), with 4 Ge at 2.18 Å and 6 Co at 2.51 to 2.69 Å. Form B, which is 1.41 eV higher, is at (0.00, 0.25, 0.00), with 2 Ge at 2.14 Å and 1 Mg at 2.14 Å. Form C, which is 1.53 eV higher, is a pair of Co atoms 2.22 Å apart that share one Co site. Energies are counted from the interstitial's lowest form. The interstitial's lowest hops are one from form A to form A, of 1.21 Å along a, with its saddle at 0.28 eV (0.51 in the smaller cell); one from form A to form C, in which 2 atoms move together, by 2.44 and 1.41 Å, at 1.56 eV (1.93 in the smaller cell); one from form A to form C, in which 2 atoms move together, by 2.89 and 0.81 Å, at 1.58 eV (1.94 in the smaller cell); one from form A to form C, in which 2 atoms move together, by 3.03 and 0.81 Å, at 1.60 eV; one from form A to form C, in which 2 atoms move together, by 2.38 and 0.81 Å, at 1.61 eV. Of 40 candidate hops, 24 were followed to a saddle. The search dropped 4 of the 40 beforehand, for lying over about 5 eV halfway or for sliding to another resting place. As the potential relaxes them, without DFT, the hops that it followed to a saddle cross the crystal in the ab plane at 1.58 eV, which fails a check and may be far off. That figure doesn't count as a value. Halfway along, and roughly relaxed by the potential in the smaller cell, 3 hops whose saddles weren't reached lie at 0.53 eV, 1.59 eV (though its saddle is probably over 1.80) and 1.84 eV. The search broke down there, so that is no result. Every barrier, place, length and energy here, but the perfect crystal's, comes from structures that the learned potential relaxed and DFT didn't. Fixed settings of the search for hops, unless a run says otherwise: BFGS relaxes the defect's forms to 0.015 eV/Å or for 150 steps, whichever comes first. Each hop is first relaxed halfway along, in up to 5 of the roomiest ways past the atoms in between. Only hops that may bear on a barrier, and a few more, get a band, by one of those ways. Another way gets one only if its middle lies below that band's top, so a lower way can be missed. A band starts with 5 to 9 images between its ends, and has springs of 1 eV/Å² and the improved tangent. FIRE moves it to 0.3 eV/Å or for 25 steps, and then, with its top image climbing and looser limits for the others, to 0.04 eV/Å or for 80 steps. A band that passes a resting place is split there. A top image that hasn't settled is then moved on its own, by BFGS. A hop is given up if its ends relax to other places, if over 0.12 eV/Å is left on its top image, or if an atom jumps over 2.2 Å between images. In a larger cell BFGS relaxes each form and saddle to 0.01 eV/Å or for 110 steps, with a saddle kept from moving along its unstable mode, or along its band if none is found. It counts as lost there if its fastest atom's distance to one of its 4 nearest neighbours changes by over 0.3 Å. Any band still running 120 minutes into the search is stopped, and so is any relaxation at 180 minutes. Fixed settings of the denser bands in PET-MAD: up to 12 hops that still have no saddle, and may decide the easiest path or the barrier that was asked for, get such bands from two starts, and keep the lower. Those have 7 to 35 images between their ends, whatever number the run has set, and springs of 5 eV/Å². FIRE moves them whole for up to 250 steps, and only then do their top images climb, by BFGS. They are given up 220 minutes into the search, and in this potential the search's other two limits on time are 180 minutes longer than usual. Within one search, any second potential only recalculates the energies, with no atom moved, and its figures aren't given here."]}, "run_times": {"this_calculation": ["The learned potential PET-MAD, relaxations and nudged elastic bands for an interstitial's hops, then single points of the smaller cell in PET-OMat (79 atoms, at least 24 paths, minima and saddles relaxed again with 313 atoms): 4.4 h on 16 vCPUs (Intel Xeon).", "The learned potential PET-OMat, relaxations and nudged elastic bands for an interstitial's hops, unfinished (79 atoms): 21 s on 16 vCPUs (AMD EPYC).", "Together these used 71 vCPU-hours."]}}